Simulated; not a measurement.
{"formula": "KBH4", "space_group": "P4_2/nmc", "property": "point defect", "of": {"defect": "H vacancy"}, "method": {"name": "HSE06 supercell at one k-point, with the atoms held where r²SCAN left them after a search in PBEsol, and corrected for its size", "program": "VASP 6.6.1, with our DFT code for the band gap and the permittivities, and pydefect 0.10.1 for the correction", "known_error": "Seven anion vacancies' levels were 0.5 eV from measured ones on average."}, "notes": ["Charges from +1 to −1 were calculated, in a supercell of 96 atoms whose images lie 11.4 Å apart. There, at one mean-value k-point, away from Γ, VASP relaxed five defect structures with PBEsol, and then, with r²SCAN, the best at each charge that the defect held. A relaxation stops, often at its first step in the second functional, once it is predicted to gain under 4 meV more in the first or 8 meV in the second, and that gain is counted. One that runs out of steps may have up to 50 meV left. The size correction (after Kumagai and Oba) uses a static permittivity of 4.2 to 4.6 by axis.", "The remaining notes are on the crystal's structure and ground state.", "The gap in r²SCAN is typically 20 to 30% too narrow, by our tests."], "caution": "Some of these results are doubtful; see the notes after them.", "structure": {"origin_choice": 2, "cell": {"a": 4.676, "c": 6.555}, "sites": [["K", "2a", 0.75, 0.25, 0.75], ["B", "2b", 0.75, 0.25, 0.25], ["H", "8g", 0.25, 0.5362, 0.6423]], "relaxed_in": "r²SCAN", "starting_structure": "a measured one, of the deuterated compound, from the Crystallography Open Database"}, "values": {"host_band_gap_eV": 7.4, "stable_charges": [1, 0, -1], "transition_levels": [{"charges": "+1/0", "above_valence_band_eV": 3.42, "below_conduction_band_eV": 3.99}, {"charges": "0/-1", "above_valence_band_eV": 6.18, "below_conduction_band_eV": 1.22}]}, "ground_state": {"method": "r²SCAN", "program": "our DFT code", "energy_above_hull_meV_per_atom": 0, "magnetic_order": "none"}, "notes_on_the_results": {"notes": ["VASP then ran HSE06 on three of the defect's structures and on the perfect cell, with the atoms held. Those are the states that were stable in r²SCAN or might become so, and the hybrid hasn't tested any other charge. The valence-band top is the perfect cell's highest level, moved by r²SCAN's step from its k-point to the true top, and the gap of 7.4 eV is HSE06's by our DFT code.", "As the Fermi level rises through the gap, the defect's charge goes from +1 to 0, then −1. (+1/0) lies 3.42 eV above the valence-band top and 3.99 eV below the conduction-band bottom. (0/−1) lies 6.18 eV above the valence-band top and 1.22 eV below the conduction-band bottom.", "Counting from the valence-band top, the study from r²SCAN's energies, in the same gap, has (+1/0) at 3.25 eV; (0/−1) at 6.24 eV.", "At a charge of +1, its nearest B (at first 1.22 Å away) moves about 0.55 Å outwards. At a charge of 0, with one unpaired electron and 73% of the atoms' spin on one B, its nearest B (at first 1.22 Å away) moves about 0.2 Å outwards. At a charge of −1, its nearest B (at first 1.22 Å away) moves about 0.1 Å outwards.", "HSE06 often makes so wide a gap too narrow, by a few tenths of an eV or, in the widest, by over 2 eV, so levels may lie further from one edge or both than is given, and one just inside the true gap may be missed."]}, "run_times": {"this_property": ["Our DFT code, r²SCAN single point (12 atoms, 64 k-points): 6 s on 4 vCPUs (AMD EPYC).", "Our DFT code, HSE06 single point with band energies (12 atoms, 32 k-points, bands at 2 k-points): 12 s on 16 vCPUs (AMD EPYC).", "Our DFT code, r²SCAN single point with band energies (12 atoms, 180 k-points, bands at 4 k-points): 8 s on 4 vCPUs (AMD EPYC).", "Our DFT code, r²SCAN DFPT Γ-point phonons, permittivity and Born charges with their ground state (12 atoms, 64 k-points, further k-points of its own for the field's response): 12 s on 16 vCPUs (AMD EPYC).", "pydefect, finite-size charge corrections, 6 runs: 2 s each on 4 vCPUs, summing to 12 s.", "Its runs, timed or not, include those on the perfect crystal, and the semilocal search for the defect's structures."]}}